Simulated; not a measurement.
{"formula": "TlNi2IrO6", "space_group": "R3", "property": "band gap", "method": {"name": "HSE06, without phonons or spin–orbit coupling", "program": "dft", "known_error": "In our tests HSE06 and r²SCAN disagreed on which magnets are half-metals, as on Co₂MnSi and Co₂FeSi, and we have no test of one spin's gap against measurement."}, "notes": ["HSE06 exaggerates a metal's splitting of the spins, and can make a half-metal of one that really has no such gap, or no moments.", "The calculation keeps the crystal's symmetry, so it could miss a gap that needs orbitals or charges to order, or atoms to pair.", "Spin–orbit coupling, which is left out, can open a gap in a partly filled 4d or 5d shell.", "An atomic sphere holds only a third to three quarters of a 4d or 5d ion's spin.", "The remaining notes are on the crystal's structure and ground state.", "The magnetic orders were compared without spin–orbit coupling, which is strong on Ir, and can change which is lowest.", "r²SCAN+U can choose the wrong magnetic order, or give one to a crystal that really has none."], "caution": "The crystal's structure or ground state is in some doubt; see the notes after the results.", "values": {"band_gap_eV": 0.0, "gap_of_one_spin_eV": 2.32, "sizes_of_the_largest_moments_within_atomic_spheres_μB": {"Ni": 1.67, "Ir": 0.84}}, "structure": {"cell": {"a": 5.266, "c": 13.99}, "sites": [["Tl", "3a", 0, 0, 0], ["Ni", "3a", 0, 0, 0.2132], ["Ni", "3a", 0, 0, 0.728], ["Ir", "3a", 0, 0, 0.5242], ["O", "9b", 0.0022, 0.3449, 0.7928], ["O", "9b", 0.0724, 0.7085, 0.2835]], "relaxed_in": "r²SCAN+U (U = 2.4 eV on Ni)", "starting_structure": "a calculated one from the Alexandria database"}, "ground_state": {"method": "r²SCAN+U", "program": "dft", "energy_above_hull_meV_per_atom": 84, "band_gap_eV": 0.0, "band_gap_with_spin_orbit_eV": 0.0, "magnetic_order": "ferrimagnetic"}, "notes_on_the_results": {"notes": ["The valence and conduction bands overlap, by at least 0.18 eV.", "It is a half-metal in HSE06: the minority spin has a gap of 2.32 eV, with the Fermi level about 1.2 eV above the gap's lower edge.", "In r²SCAN+U it is a half-metal too.", "The remaining notes are on the crystal's structure and ground state.", "The Ir ions lie on a symmetry axis and, by a rough count from the net moment, may have their d level partly filled, and no run started from a Jahn–Teller distortion that alternates from ion to ion. So r²SCAN+U could have missed a gap that needs such a distortion, or an order of the orbitals or charges.", "The crystal comes out as a metal with its U, which suits insulators: a U favours moments, and an order of charges or orbitals that would open a gap can be missed."]}, "run_times": {"this_property": ["HSE06 single point with band energies, 2 runs (10 atoms, 5×5×5 k-mesh, bands at 10 k-points, spin-polarised): 73 to 91 s each on 16 vCPUs (Intel Xeon).", "PBEsol+U single point, 4 runs (10 atoms, 3×3×3 k-mesh, spin-polarised): 7 to 13 s each on 4 vCPUs (Intel Xeon), summing to 41 s.", "PBEsol+U search for the lowest filling of the orbitals (10 atoms, 3×3×3 k-mesh, spin-polarised, light settings): 43 s on 4 vCPUs (Intel Xeon).", "Together these used 49 vCPU-minutes."]}}